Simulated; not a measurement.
{"formula": "C18H14F6N2", "space_group": "P2_1/c", "property": "orbital make-up of the electronic states", "method": {"name": "r²SCAN+rVV10, with Löwdin's projections of the states", "program": "our DFT code", "known_error": "In our tests on 61 crystals, our DFT code and VASP agreed within 0.05 eV on a centre and 1 point on a share nine times in ten, but another choice of orbitals often changes a share by 10 to 60% of itself, and typically moves a centre by 0.1 eV, or by 0.3 for an early metal's d and 0.7 for a metal's p."}, "notes": ["Our DFT code projects the states on free atoms' orbitals, made orthogonal by Löwdin's method, and our own script averages over energy, so counts and shares are approximate.", "A shell's centre is the mean energy of the middle 80% of its filled states, over all its element's atoms, and its marks are the means around their 10% and 90% points. Its count includes its share of the bonds, so a formally empty shell has one too.", "What a shell has below the lowest energy that is counted, as in the 2s bands of N, O and F, is left out, so its count can be short.", "Energies are from the valence-band top, and states are counted down to −12 eV. A shell may have gaps between its marks, so its centre is a mean and needn't be a level. Weight in a distant band can pull a mark far out, and the centre too.", "The shares of the highest filled and the lowest empty state are means over any states that are degenerate with them. Those within 0.3 eV can differ, since a flatter band nearby can outweigh that state.", "The rest of the states lies in shells that aren't named, such as most elements' outer s, or in no orbital, as between the atoms.", "The remaining notes are on the crystal's structure and ground state.", "In a crystal of molecules, the gap in r²SCAN+rVV10 was typically 35 to 45% narrower than by G₀W₀ in our tests."], "structure": {"cell": {"a": 10.092, "b": 7.385, "c": 13.461, "beta": 129.04}, "sites": [["C", "4e", 0.0212, 0.0191, 0.2967], ["C", "4e", 0.0497, 0.722, 0.0677], ["C", "4e", 0.1164, 0.2129, 0.4748], ["C", "4e", 0.1437, 0.5271, 0.244], ["C", "4e", 0.1536, 0.1126, 0.4063], ["C", "4e", 0.1805, 0.6309, 0.1777], ["C", "4e", 0.2581, 0.1933, 0.0952], ["C", "4e", 0.3832, 0.6996, 0.0108], ["C", "4e", 0.416, 0.5162, 0.9847], ["H", "4e", 0.0502, 0.5587, 0.7441], ["H", "4e", 0.0753, 0.7002, 0.5133], ["H", "4e", 0.2435, 0.05, 0.8277], ["H", "4e", 0.3096, 0.6387, 0.2104], ["H", "4e", 0.2512, 0.7151, -0.0286], ["H", "4e", 0.4157, 0.6965, 0.4719], ["H", "4e", 0.467, 0.7221, 0.1139], ["N", "4e", 0.3162, 0.1205, 0.4422], ["F", "4e", 0.209, 0.125, 0.1602], ["F", "4e", 0.3237, 0.0528, 0.0738], ["F", "4e", 0.3913, 0.3052, 0.177]], "relaxed_in": "r²SCAN+rVV10", "starting_structure": "a measured one from the Crystallography Open Database"}, "values": {"filled_shells": {"C 2p": {"electrons_per_atom": 2.6, "centre_eV": -5.01, "lower_mark_eV": -9.7, "upper_mark_eV": -1.2}, "H 1s": {"electrons_per_atom": 0.7, "centre_eV": -5.3, "lower_mark_eV": -9.4, "upper_mark_eV": -3.1}, "N 2p": {"electrons_per_atom": 3.5, "centre_eV": -3.64, "lower_mark_eV": -9.1, "upper_mark_eV": -0.3}, "F 2p": {"electrons_per_atom": 5.1, "centre_eV": -6.08, "lower_mark_eV": -9.6, "upper_mark_eV": -4.3}}, "shares_within_0.3_eV_of_the_valence_band_top_percent": {"C 2p": 63, "N 2p": 29, "F 2p": 1, "H 1s": 1, "the rest": 7}, "shares_within_0.3_eV_of_the_conduction_band_bottom_percent": {"C 2p": 50, "N 2p": 42, "H 1s": 4, "F 2p": 1, "the rest": 4}, "shares_of_the_highest_filled_state_percent": {"C 2p": 63, "N 2p": 29, "H 1s": 1, "F 2p": 1, "the rest": 7}, "shares_of_the_lowest_empty_state_percent": {"C 2p": 50, "N 2p": 41, "H 1s": 4, "F 2p": 1, "the rest": 4}}, "ground_state": {"method": "r²SCAN+rVV10", "program": "our DFT code", "energy_above_hull_meV_per_atom": 297, "magnetic_order": "none"}, "notes_on_the_results": {"notes": ["The remaining notes are on the crystal's structure and ground state.", "Its volume ends 11% smaller and its cell's c ends 6% shorter than in the measured structure from which it began. The calculation leaves out thermal and zero-point expansion."]}, "run_times": {"this_property": ["Our DFT code, r²SCAN+rVV10 single point with density of states (80 atoms, 36 k-points, 288-point k-mesh for the density of states): 3.2 min on 16 vCPUs (Intel Xeon)."]}}